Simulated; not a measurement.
{"step": "cyclo[C(CH2CH3)(SiI2)CHCHCHCH]* → cyclo[C(CH2CH3)(SiI)CHCHCHCH]* + I*", "face": "NiSi(010)", "about": "Part of a network of reactions for the thermal atomic layer deposition of NiSi on itself. The slab was cut from the crystal at rev-vdW-DF2's lattice (a = 5.156, b = 3.364, c = 5.600 Å), and is 6.7 Å thick, with its lowest 40% of atoms held and Ni and Si outermost. In rev-vdW-DF2 its surface energy is 16% above that of the lowest face that was tried, (111), at chemical potentials midway between those of the film's equilibria with its two neighbouring solids. In rev-vdW-DF2's tests of this slab with Cl, CO and an adatom, a finer k-mesh than the energies' moved an energy of adsorption by up to 0.01 eV (0.9%), a wider cell (where the site was the same) by 0.05 eV (3.9%), and more held layers by 0.03 eV (2.3%), where the percentages are of those energies' mean size. Large adsorbates in the wide cell also shift the top atoms sideways, by up to 0.5 Å, which those tests don't cover. ", "method": "Plane-wave PAW DFT in our DFT code. rev-vdW-DF2 made the structures and vibrations, from starts that learned potentials proposed, and r²SCAN+rVV10, optB88-vdW and RPBE are single points on those structures. optB88-vdW is close kin to rev-vdW-DF2, so their agreement shows little, and RPBE has no dispersion, so it binds large fragments too weakly. A star marks what is adsorbed. Each fragment is alone in its cell on a clean face, where a film that grows is crowded and rough. Energies are electronic, with no zero-point energy unless they say so. The slab is Ni60Si60, with its lowest 48 atoms held, in a cell of 1.73 nm² by 25 Å, with a dipole correction. Its k-mesh is 2×2 shifted for structures and 3×3 shifted for energies, which are extrapolated from a Gaussian smearing of 0.2 eV. Each energy had a search for lower electronic states. rev-vdW-DF2's also tested for a magnet, and the other methods have spin only where it found one. Wavenumbers are with the slab held still, so by the reduced mass the stretch of a bond to one of its atoms is too low, by up to about half where that atom is much the lighter. Reactants and products are each at their lowest found, and apart, from runs that aren't among those timed here. Atoms count as bonded within 1.22 times the sum of their covalent radii plus 0.1 Å, and hollows of different stacking aren't told apart.", "search": "The learned potential PET-MAD began 18 scans and 40 guesses with the bonds half made, and refined the lowest, which it also tried at 24 other places. Another learned potential climbed from 32 copies of the lowest tops. DFT tried 3 of the lowest paths, and a lower one may exist. Moves between sites and conformers are taken to be faster than the step. One calculator jumped between all these structures, which is the likely cause of any warning on its trajectory's energy.", "known_errors": ["Against 15 barriers of small molecules on Ru, Rh, Ir and NiAl, derived from measurements (three are those of functionals that match molecular beams, one of them RPBE), the mean absolute error was 0.41 eV (46% of the mean size) in rev-vdW-DF2, 0.50 (55%) in r²SCAN+rVV10, 0.35 (39%) in optB88-vdW and 0.16 (18%) in RPBE. On average rev-vdW-DF2 put the 7 from the gas 0.56 eV (77%) too low, the 5 splittings on the surface 0.29 eV (31%) too low and the 3 recombinations 0.28 eV (22%) too high. In rev-vdW-DF2, 29 differences between them of over 0.2 eV (0.87 on average) were 58% off, and 86% had the right sign. So rev-vdW-DF2 missed our pass mark (0.2 eV and 25%, with differences under 50% off and 85% right in sign). RPBE met it. Trends between faces are barely tested. No measured case had a halogen, a precursor or a large ligand, or was on Mo or a silicide.", "A random 162 steps were searched again on PET-MAD alone, about three times as hard and from another seed. In rev-vdW-DF2 its top was over 0.1 eV lower (about 14% of a typical barrier) in 24, and that much higher in 11. Only 10 of the lower ones were converged saddles that lead to the products, and those were at most 0.5 eV lower.", "As a test of the program alone, VASP made r²SCAN+rVV10 single points on the same structures for 1099 steps of smaller fragments without spin. Its barriers differed from our DFT code's by a mean 0.004 eV (0.6% of their mean size), and by at most 0.03."], "outcome": "The top is a saddle that was converged on DFT's forces, with a negative curvature along its mode. DFT relaxations from its two sides gave the structures before and after it. Those could stop at 0.05 eV/Å, so either may be a shelf and no true minimum.", "top_above_the_reactants_eV": {"rev-vdW-DF2": 0.26, "r²SCAN+rVV10": 0.31, "optB88-vdW": 0.24, "RPBE": 0.22, "range": "0.09 eV, 35% of their mean size (0.07 eV without RPBE)"}, "reaction_energy_eV": {"rev-vdW-DF2": -0.28, "r²SCAN+rVV10": -0.41, "optB88-vdW": -0.29, "RPBE": -0.32, "range": "0.13 eV, 40% of their mean size (0.13 eV without RPBE)", "signs": "agree"}, "rates": {"about": "By transition-state theory, at kT/h over the highest in free energy of the top and the two sides, with no tunnelling, diffusion or count of equivalent paths. Where two fragments meet, a constant is per site, and is to be multiplied by both coverages. The adsorbate's atoms vibrate harmonically on a rigid slab, with imaginary modes and those under 50 cm⁻¹ raised to that, which understates the entropy of what is loosely bound.", "°C": [200, 300, 400], "forward": {"rev-vdW-DF2_zero_point_change_to_the_top_eV": -0.01, "rev-vdW-DF2_prefactor_over_the_top_at_300_°C_per_s": "2.7e+12", "log10_rate_constant_per_s": {"rev-vdW-DF2": [9.7, 10.2, 10.5], "r²SCAN+rVV10": [9.2, 9.7, 10.2], "optB88-vdW": [9.9, 10.4, 10.7], "RPBE": [10.2, 10.6, 10.9], "range": [1.0, 0.9, 0.7], "range_without_RPBE": [0.7, 0.7, 0.5]}}, "backward": {"rev-vdW-DF2_zero_point_change_to_the_top_eV": 0.02, "rev-vdW-DF2_prefactor_over_the_top_at_300_°C_per_s": "1.0e+12", "log10_rate_constant_per_s": {"rev-vdW-DF2": [6.1, 7.1, 7.8], "r²SCAN+rVV10": [4.2, 5.5, 6.5], "optB88-vdW": [6.2, 7.2, 7.9], "RPBE": [6.1, 7.1, 7.9], "range": [2.0, 1.7, 1.4], "range_without_RPBE": [2.0, 1.7, 1.4]}}}, "in_rev-vdW-DF2": {"apart": {"cyclo[C(CH2CH3)(SiI2)CHCHCHCH]*": "Si to 2 Ni and 1 Si; I to 1 Ni; C to 1 Ni (×2); C to 1 Si (×2)", "cyclo[C(CH2CH3)(SiI)CHCHCHCH]*": "Si to 1 Ni and 2 Si; I to 1 Si; C to 1 Ni; C to 1 Si (×2)", "I*": "I to 1 Ni and 2 Si"}, "along_the_path": {"before": {"eV_against_the_top_on_the_structures_mesh": -0.26, "parting_Si9–I11_Å": 2.7, "bonded": "Si to 2 Ni and 1 Si; I to 1 Ni; C to 1 Ni (×2); C to 1 Si (×2)"}, "top": {"eV_against_the_top_on_the_structures_mesh": 0.0, "parting_Si9–I11_Å": 3.87, "bonded": "Si to 2 Ni and 1 Si; I to 1 Si; C to 1 Ni (×2); C to 1 Si (×2)"}, "after": {"eV_against_the_top_on_the_structures_mesh": -0.17, "parting_Si9–I11_Å": 4.6, "bonded": "Si to 2 Ni and 1 Si; I to 1 Si (×2); C to 1 Ni (×2); C to 1 Si (×2)"}}, "at_the_top": {"bonds_to_the_slab_Å": {"Si9–Ni(s)": [2.2, 2.33], "Si9–Si(s)": [2.78], "I11–Si(s)": [2.7], "C12–Ni(s)": [2.25], "C14–Ni(s)": [2.24], "C16–Si(s)": [1.94], "C18–Si(s)": [1.95]}, "own_bonds_Å": {"C1–C5": 1.53, "C5–C8": 1.55, "C8–Si9": 1.94, "Si9–I10": 2.52, "C8–C12": 1.52, "C12–C14": 1.39, "C14–C16": 1.5, "C8–C18": 1.57, "C16–C18": 1.56}, "bader_charge_e": -1.31, "bader_charges_e": {"C1": 0.02, "C5": 0.05, "C8": -0.57, "Si9": 1.29, "I10": -0.45, "I11": -0.37, "C12": -0.1, "C14": -0.12, "C16": -0.58, "C18": -0.61}, "work_function_eV": {"clean": 5.02, "with_it": 4.47}, "d_band_centre_of_the_bonded_atoms_when_clean_eV": -1.77, "largest_move_of_a_slab_atom_Å": 0.35, "wavenumbers_cm-1": "35i 19 38 49 69 88 92 116 128 164 187 216 224 271 281 319 382 409 418 517 568 648 716 742 772 792 851 887 908 920 963 997 1028 1041 1058 1082 1098 1115 1161 1211 1265 1282 1312 1365 1412 1430 1450 1456 2890 2909 2947 2953 2963 3012 3026 3033 3089", "structure_Å": "C1 0.00 0.00 5.10; H2 0.66 0.88 5.07; H3 0.61 -0.89 4.92; H4 -0.40 -0.08 6.12; C5 -1.15 0.13 4.10; H6 -1.68 1.08 4.31; H7 -1.89 -0.67 4.27; C8 -0.77 0.13 2.60; Si9 -0.56 -1.59 1.72; I10 0.68 -3.26 3.13; I11 -4.38 -1.75 2.27; C12 0.46 0.99 2.35; H13 1.41 0.76 2.82; C14 0.08 2.26 1.94; H15 0.66 3.15 2.21; C16 -1.40 2.35 1.68; H17 -1.86 2.94 2.49; C18 -1.87 0.86 1.75; H19 -2.85 0.79 2.24; Si(s) -2.07 0.00 0.01; Ni(s) 0.08 -1.03 -0.31; Ni(s) -2.12 -2.34 0.16; Si(s) -5.49 -0.65 0.06; Ni(s) 1.16 1.28 0.23; Si(s) -2.01 3.14 0.03"}}, "notes": ["Whatever has over nine atoms other than H is in a wider cell than the rest. Each energy is taken against its own cell's clean slab."], "run_times": ["a search for a fragment's poses with the learned potential PET-MAD (139 atoms): 859 s on 16 vCPUs (AMD EPYC).", "a search for a step's saddles with the learned potential PET-MAD (139 atoms): 1,694 s on 16 vCPUs (AMD EPYC).", "rev-vdW-DF2 search for a saddle and its ends in our DFT code, with the learned potential PET-MAD choosing the steps, 4 runs (139 atoms): 1,375 to 4,769 s each on 16 vCPUs (AMD EPYC, Intel Xeon).", "rev-vdW-DF2 relaxation of a slab in our DFT code (120 atoms): 128 s on 16 vCPUs (Intel Xeon).", "rev-vdW-DF2 single point on a slab in our DFT code, with a search for lower electronic states, 3 runs (120 to 139 atoms): 95 to 1,231 s each on 16 vCPUs (Intel Xeon).", "r²SCAN+rVV10 single point on a slab in our DFT code, with a search for lower electronic states, 2 runs (120 to 139 atoms): 468 to 472 s each on 16 vCPUs (AMD EPYC, Intel Xeon).", "optB88-vdW single point on a slab in our DFT code, with a search for lower electronic states, 2 runs (120 to 139 atoms): 124 to 261 s each on 16 vCPUs (AMD EPYC, Intel Xeon).", "RPBE single point on a slab in our DFT code, with a search for lower electronic states, 2 runs (120 to 139 atoms): 100 to 119 s each on 16 vCPUs (Intel Xeon).", "searches for saddles and their ends with a learned potential, and not DFT (139 atoms): 39 s on one shared H100.", "rev-vdW-DF2 force constants of an adsorbate by finite differences in our DFT code, 4 runs (139 atoms): 1,051 to 2,269 s each on 16 vCPUs (AMD EPYC, Intel Xeon)."]}